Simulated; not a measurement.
{"formula": "Cd2GeCl6", "space_group": "P-31m", "property": "relaxed structure and formation energy", "method": {"name": "r²SCAN+rVV10", "program": "dft", "known_error": "On layered crystals in our tests, it missed measured formation enthalpies by 0.08 eV per atom and volumes by 1.9% on average. Its competing phases and elements may have used any of our builds. Put on one zero, their energies agreed within 0.13 meV per atom in nine of ten, but about one magnetic run in fifty ended in another state."}, "notes": ["A learned potential took the relaxation's first steps, and DFT finished it. No distortion of lower symmetry was looked for, except any that an order of spins or orbitals brings, so the crystal may be unstable against one.", "The hull is built from a list of measured and predicted phases of these elements, in the same method. Most of those were relaxed by a learned potential and then loosely by DFT, which in a few left the potential's cell as it was.", "The formation energy is relative to hcp Cd, diamond Ge and Cl₂ molecules.", "Our list of phases has no other structure of this formula, so none was compared.", "The gap of a halide in r²SCAN+rVV10 is typically 25 to 35% too narrow, by our tests."], "values": {"formation_energy_eV_per_atom": -1.238, "energy_above_hull_meV_per_atom": 36, "cohesive_energy_eV_per_atom": 2.86, "band_gap_eV": 3.32, "gap_is_direct": false, "least_direct_gap_eV": 3.73, "density_g_per_cm3": 3.77, "volume_Å3_per_atom": 24.98, "magnetic_order": "none", "dimensions_of_bonding": 2, "is_polar": false, "nearest_neighbours_Å": {"Cd–Cl": 2.64, "Ge–Cl": 2.68}, "neighbours": {"Cd": "6 Cl at 2.64 Å [CdCl₆ octahedron, angles 86 to 93°]", "Ge": "6 Cl at 2.68 Å [GeCl₆ octahedron, angles 86 to 94°]", "Cl": "2 Cd at 2.64 Å and 1 Ge at 2.68 Å"}, "shortest_distances_of_other_pairs_Å": {"Cd–Cd": 3.85, "Cd–Ge": 3.85}, "lowest_mixture_of_other_formulas": [{"formula": "CdCl2", "space_group": "R-3m", "share_of_atoms": 0.667, "formation_energy_eV_per_atom": -1.429, "structure_is_from": "the Materials Project"}, {"formula": "GeCl4", "space_group": "P2_1/c", "share_of_atoms": 0.278, "formation_energy_eV_per_atom": -1.155, "structure_is_from": "the Materials Project"}, {"formula": "Ge", "share_of_atoms": 0.056}], "energy_above_that_mixture_meV_per_atom": 36}, "structure": {"cell": {"a": 6.668, "c": 5.838}, "sites": [["Cd", "2c", "1/3", "2/3", 0], ["Ge", "1a", 0, 0, 0], ["Cl", "6k", 0.338, 0, 0.248]], "relaxed_in": "r²SCAN+rVV10", "before_relaxation": {"source": "a calculated one from the Alexandria database", "space_group": "P-31m", "cell": {"a": 6.796, "c": 6.363}, "sites": [["Cd", "2c", "1/3", "2/3", 0], ["Ge", "1a", 0, 0, 0], ["Cl", "6k", 0.337, 0, 0.2272]]}}, "notes_on_the_results": {"notes": ["Through its 6 Cl, Cd shares edges with 3 Cd and 3 Ge. Through its 6 Cl, Ge shares edges with 6 Cd.", "The strongest bonds, judged by their lengths, form layers, and the shortest contact between those is Cl–Cl at 3.65 Å.", "No moments survive from a start with parallel spins.", "The band gap is indirect, from A to Γ. The least direct gap lies at A."]}, "run_times": {"relaxation_and_ground_state": ["The learned potential PET-MAD, first guess at the structure, which DFT may not use (9 atoms): 13 s on 4 vCPUs (AMD EPYC).", "r²SCAN+rVV10 single point (9 atoms, 4×4×4 k-mesh, spin-polarised): 10 s on 4 vCPUs (Intel Xeon).", "r²SCAN+rVV10 relaxation (9 atoms, 4×4×4 k-mesh, 6 steps): 30 s on 4 vCPUs (Intel Xeon).", "r²SCAN+rVV10 relaxation (9 atoms, 252 k-points, 2 steps): 7 s on 16 vCPUs (Intel Xeon).", "r²SCAN+rVV10 single point with band energies, 2 runs (9 atoms, 4×4×4 k-mesh): 18 s (bands at 13 k-points) and 22 s (bands at 49 k-points) on 4 vCPUs (Intel Xeon).", "Together these used 8.1 vCPU-minutes."]}}